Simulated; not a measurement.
{"series": "As in place of the X (X is the site's own atom), at the dangling bond that H114 leaves in a stack of HfO₂/SiO₂ on Si(001), and in stacks of the same bonding, by the channel's share of Ge", "what_changes": "the channel's share of Ge", "about": "These values are gathered from the members' own records, and the series may have further members that aren't given here. A pair of members is compared in the methods that have both. The methods disagree on it if two put it in opposite orders, each by more than any stated margin, and it's otherwise too close to tell if one is within that margin. Signs are counted likewise. A percentage is null where the mean size is within the margin. Agreement between methods doesn't show that they're right.", "quantities": [{"quantity": "the energy that passivation takes up, in eV, with atoms exchanged with their elements and the Fermi level at mid-gap in the material that each member names", "methods_and_checks": [{"for": ["0%: a dangling bond on Si, backed by two Si and one O, with Si"], "about": "Plane-wave PAW DFT, with waves that fade out about a cutoff of 510 eV and end at 561, the one k-point (¼, ¼, ¼) and 0.01 eV of Gaussian smearing. The meta-GGA r²SCAN and the screened hybrid HSE06 each relaxed all the atoms, at a fixed lattice. The learned potential PET-MAD proposed the forms. Each defect is in its lowest held charge, and a group such as OH is whole unless a note says otherwise. A layer's band edges are calculated apart, in the same functional on a k-mesh, and lined up by the potential at its inner atoms. They are the bulk material's, and lack a thin layer's confinement, though a monolayer's are those of the lone sheet. A crystal's have r²SCAN's shift from spin–orbit coupling, which nothing else has, and a glass's lie in the tails of its bands. Against 10 measured activation energies of H₂'s reaction with dangling bonds and of the H's loss, with zero-point terms, HSE06 was 0.35 eV off on average (16% of their size). That missed our marks, but beat predicting no change between like cases. The others' mean misses were: HISS 0.36 eV (17%), r²SCAN 0.39 eV (18%). At the Si and Ge of a channel, its barriers counted from H₂ in the gas were on average 0.33 eV too low (21%), and its energies to free an H atom 0.48 eV too high (18%). Some of the measured barriers count from H₂ dissolved in the oxide, which could move that first error by 0.1 eV (6%) either way. Those are all in Si, SiGe, SiC or SiO₂, and no other material's, passivant's or step's energy was checked. r²SCAN's anharmonic X–H stretches were on average 2.6% from 12 measured ones, some of them on free surfaces. That failed our check, as it did no better between like cases than predicting no change. Against 10 measured levels of dangling bonds at Si and SiC under SiO₂, HSE06 was 0.58 eV off on average (28% of the gap). That failed our check, as it did no better between like cases than predicting no change. On Si its +1/0 levels were on average 0.31 eV too low (28%), and its 0/−1 levels 0.13 eV too high (12%). On SiC those of a C adatom over a second-layer C, which may not be the measured centre, were 2.01 eV too high (62%). Against 46 measured levels of main-group defects in bulk crystals, placed in the middle of such stacks' channels, HSE06 gave a value for 43, and was 0.13 eV off on average (7% of the gap). That missed our marks, but beat predicting no change between like cases. Against 24 measured levels of transition metals placed likewise, HSE06 was 0.18 eV off on average (13% of the gap). That passed our check. Against 9 measured levels in insulators, which are less surely assigned, HSE06 gave a value for 7, and was 0.54 eV off on average (8% of the insulator's calculated gap), mostly too low. That missed our marks, but beat predicting no change between like cases. Against 36 measured valence offsets at insulators, HSE06 was 0.73 eV off on average (36% of their size), mostly too low. That missed our marks, but beat predicting no change between like cases. HSE06's isotropic hyperfine couplings were a median of 22% from 9 measured ones. That missed our marks, but beat predicting no change between like cases. For HfO₂/SiO₂ on Si(001), the HSE06 barrier for holes from Si into amorphous SiO₂, as a mean over its interfaces, is 0.61 eV (14%) under the median of 4 laboratories' measurements. For HfO₂/SiO₂ on Si(001), the HSE06 barrier for holes from amorphous HfO₂ into amorphous SiO₂, as a mean over its interfaces, is 0.54 eV (53%) under the median of 2 laboratories' measurements. For HfO₂/SiO₂ on Si(001), the HSE06 barrier for electrons from the valence edge of Si into amorphous SiO₂, as a mean over its interfaces, is 0.63 eV (15%) under the median of 2 laboratories' measurements. "}, {"for": ["25%: a dangling bond on Si, backed by two Ge and one O, with Si₀.₇₅Ge₀.₂₅"], "about": "Plane-wave PAW DFT, with waves that fade out about a cutoff of 510 eV and end at 561, the one k-point (¼, ¼, ¼) and 0.01 eV of Gaussian smearing. The meta-GGA r²SCAN and the screened hybrid HSE06 each relaxed all the atoms, at a fixed lattice. The learned potential PET-MAD proposed the forms. Each defect is in its lowest held charge, and a group such as OH is whole unless a note says otherwise. A layer's band edges are calculated apart, in the same functional on a k-mesh, and lined up by the potential at its inner atoms. They are the bulk material's, and lack a thin layer's confinement, though a monolayer's are those of the lone sheet. A crystal's have r²SCAN's shift from spin–orbit coupling, which nothing else has, and a glass's lie in the tails of its bands. Against 10 measured activation energies of H₂'s reaction with dangling bonds and of the H's loss, with zero-point terms, HSE06 was 0.35 eV off on average (16% of their size). That missed our marks, but beat predicting no change between like cases. The others' mean misses were: HISS 0.36 eV (17%), r²SCAN 0.39 eV (18%). At the Si and Ge of a channel, its barriers counted from H₂ in the gas were on average 0.33 eV too low (21%), and its energies to free an H atom 0.48 eV too high (18%). Some of the measured barriers count from H₂ dissolved in the oxide, which could move that first error by 0.1 eV (6%) either way. Those are all in Si, SiGe, SiC or SiO₂, and no other material's, passivant's or step's energy was checked. r²SCAN's anharmonic X–H stretches were on average 2.6% from 12 measured ones, some of them on free surfaces. That failed our check, as it did no better between like cases than predicting no change. Against 10 measured levels of dangling bonds at Si and SiC under SiO₂, HSE06 was 0.58 eV off on average (28% of the gap). That failed our check, as it did no better between like cases than predicting no change. On Si its +1/0 levels were on average 0.31 eV too low (28%), and its 0/−1 levels 0.13 eV too high (12%). On SiC those of a C adatom over a second-layer C, which may not be the measured centre, were 2.01 eV too high (62%). Against 46 measured levels of main-group defects in bulk crystals, placed in the middle of such stacks' channels, HSE06 gave a value for 43, and was 0.13 eV off on average (7% of the gap). That missed our marks, but beat predicting no change between like cases. Against 24 measured levels of transition metals placed likewise, HSE06 was 0.18 eV off on average (13% of the gap). That passed our check. Against 9 measured levels in insulators, which are less surely assigned, HSE06 gave a value for 7, and was 0.54 eV off on average (8% of the insulator's calculated gap), mostly too low. That missed our marks, but beat predicting no change between like cases. Against 36 measured valence offsets at insulators, HSE06 was 0.73 eV off on average (36% of their size), mostly too low. That missed our marks, but beat predicting no change between like cases. HSE06's isotropic hyperfine couplings were a median of 22% from 9 measured ones. That missed our marks, but beat predicting no change between like cases. For HfO₂/SiO₂ on Si₀.₇₅Ge₀.₂₅(001), the HSE06 barrier for holes from amorphous HfO₂ into amorphous SiO₂, as a mean over its interfaces, is 0.54 eV (53%) under the median of 2 laboratories' measurements. "}], "members": [{"member": "0%: a dangling bond on Si, backed by two Si and one O, with Si", "HSE06": -0.13, "HISS": -0.11, "r²SCAN": -0.05}, {"member": "25%: a dangling bond on Si, backed by two Ge and one O, with Si₀.₇₅Ge₀.₂₅", "HSE06": -0.17, "HISS": -0.12, "r²SCAN": -0.08}], "agreement": {"margin": 0.05, "all methods": {"on_each_member's_sign": {"agree": 1, "disagree": 0, "too_close_to_tell": 1}, "on_each_pair's_order": {"agree": 0, "disagree": 0, "too_close_to_tell": 1}}, "HISS against HSE06": {"on_each_member's_sign": {"agree": 2, "disagree": 0}, "on_each_pair's_order": {"agree": 0, "disagree": 0, "too_close_to_tell": 1}, "mean_difference": 0.035, "mean_absolute_difference_as_percent_of_the_mean_size": 23.3, "mean_absolute_difference_in_changes_between_members_as_percent_of_their_mean_size": null}, "r²SCAN against HSE06": {"on_each_member's_sign": {"agree": 1, "disagree": 0, "too_close_to_tell": 1}, "on_each_pair's_order": {"agree": 0, "disagree": 0, "too_close_to_tell": 1}, "mean_difference": 0.085, "mean_absolute_difference_as_percent_of_the_mean_size": 56.7, "mean_absolute_difference_in_changes_between_members_as_percent_of_their_mean_size": null}}}]}